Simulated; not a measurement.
{"formula": "La2Zn3InAl4", "space_group": "P-4m2", "property": "relaxed structure and formation energy", "method": {"name": "r²SCAN", "program": "dft", "known_error": "On alloys and other crystals with few anions or none in our tests, it missed measured formation enthalpies by 0.05 eV per atom and volumes by 1.5% on average. Its competing phases and elements may have used any of our builds. Put on one zero, their energies agreed within 0.13 meV per atom in nine of ten, but about one magnetic run in fifty ended in another state."}, "notes": ["A learned potential took the relaxation's first steps, and DFT finished it. No distortion of lower symmetry was looked for, except any that an order of spins or orbitals brings, so the crystal may be unstable against one.", "The hull is built from a list of measured and predicted phases of these elements, in the same method. Most of those were relaxed by a learned potential and then loosely by DFT, which in a few left the potential's cell as it was.", "The states at the Fermi level are averaged over about 0.1 eV.", "A label such as Zn1 counts that element's sites, in the structure's order.", "Our list of phases has no other structure of this formula, so none was compared."], "structure": {"cell": {"a": 4.336, "c": 11.038}, "sites": [["La", "2g", 0, 0.5, 0.2551], ["Zn", "1a", 0, 0, 0], ["Zn", "2g", 0, 0.5, 0.6304], ["In", "1b", 0.5, 0.5, 0], ["Al", "1c", 0.5, 0.5, 0.5], ["Al", "1d", 0, 0, 0.5], ["Al", "2g", 0, 0.5, 0.8543]], "relaxed_in": "r²SCAN", "before_relaxation": {"source": "a calculated one from the Alexandria database", "space_group": "P-4m2", "cell": {"a": 4.346, "c": 11.144}, "sites": [["La", "2g", 0, 0.5, 0.2563], ["Zn", "1a", 0, 0, 0], ["Zn", "2g", 0, 0.5, 0.6303], ["In", "1b", 0.5, 0.5, 0], ["Al", "1c", 0.5, 0.5, 0.5], ["Al", "1d", 0, 0, 0.5], ["Al", "2g", 0, 0.5, 0.8531]]}}, "values": {"formation_energy_eV_per_atom": -0.472, "energy_above_hull_meV_per_atom": 24, "cohesive_energy_eV_per_atom": 3.38, "band_gap_eV": 0.0, "states_at_fermi_level_per_eV_per_atom": 0.24, "unenhanced_sommerfeld_coefficient_mJ_per_K2_per_mol_of_atoms": 0.56, "density_g_per_cm3": 5.57, "volume_Å3_per_atom": 20.75, "magnetic_order": "none", "dimensions_of_bonding": 3, "is_polar": false, "nearest_neighbours_Å": {"Zn–Al": 2.47, "In–Al": 2.7, "La–Al": 3.3}, "neighbours": {"La": "8 Al (4 at 3.30 and 4 at 3.47 Å), 6 Zn (4 at 3.32 and 2 at 3.55 Å) and 2 In at 3.55 Å", "Zn1": "4 Al at 2.70 Å, 4 In at 3.07 Å and 4 La at 3.55 Å [distorted cuboctahedron]", "Zn2": "5 Al (1 at 2.47 and 4 at 2.60 Å) and 4 La at 3.32 Å", "In": "4 Al at 2.70 Å, 4 Zn at 3.07 Å and 4 La at 3.55 Å [distorted cuboctahedron]", "Al1 and Al2": "4 Zn at 2.60 Å, 4 Al at 3.07 Å and 4 La at 3.47 Å [distorted cuboctahedron]", "Al3": "3 Zn (1 at 2.47 and 2 at 2.70 Å), 2 In at 2.70 Å and 4 La at 3.30 Å"}, "lowest_mixture_of_other_formulas": [{"formula": "LaZn2Al2", "space_group": "I4/mmm", "share_of_atoms": 0.667, "formation_energy_eV_per_atom": -0.507, "structure_is_from": "the Materials Project"}, {"formula": "LaZnAl3", "space_group": "I4mm", "share_of_atoms": 0.167, "formation_energy_eV_per_atom": -0.472, "structure_is_from": "Alexandria"}, {"formula": "LaIn3", "space_group": "P6_3/mmc", "share_of_atoms": 0.133, "formation_energy_eV_per_atom": -0.598, "structure_is_by_analogy": true}, {"formula": "Al", "share_of_atoms": 0.033}], "energy_above_that_mixture_meV_per_atom": 24}, "notes_on_the_results": {"notes": ["The formation energy is relative to double hcp La, hcp Zn, tetragonal In and fcc Al.", "No lower state came from starting with parallel spins."]}, "run_times": {"relaxation_and_ground_state": ["The learned potential PET-MAD, first guess at the structure, which DFT may not use (10 atoms): 16 s on 4 vCPUs (AMD EPYC).", "r²SCAN single point, 5 runs (10 atoms): from 9 s (144 k-points, light settings) to 23 s (144 k-points, spin-polarised, light settings) on 4 vCPUs (AMD EPYC), summing to 86 s.", "r²SCAN relaxation, 2 runs (10 atoms): 8 s (196 k-points, 5 steps) and 11 s (432 k-points, 4 steps) on 16 vCPUs (AMD EPYC).", "r²SCAN single point with band energies (10 atoms, 256 k-points, bands at 121 k-points): 11 s on 16 vCPUs (AMD EPYC).", "Together these used 15 vCPU-minutes."]}}